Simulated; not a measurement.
{"formula": "RbBePO4", "space_group": "Pna2_1", "property": "effective masses", "method": {"name": "r²SCAN without spin–orbit coupling or phonons, as the bare bands' conductivity masses, averaged over each edge's carriers at 300 K", "program": "The DFT code and BoltzTraP2 26.3.1", "known_error": "We have no test on bands as narrow as its holes', whose masses depend strongly on the functional, and whose real carriers often hop as small polarons, while in our tests the electrons' masses of 12 semiconductors were 8% off HSE06's."}, "notes": ["A carrier's mass is the harmonic mean over directions.", "The distance to the next band is the least at one k-point, among the states within 0.1 eV of the edge.", "The remaining notes are on the crystal's structure and ground state.", "The gap in r²SCAN is typically 20 to 30% too narrow, by our tests."], "structure": {"cell": {"a": 8.603, "b": 8.62, "c": 5.005}, "sites": [["Rb", "4a", 0.0033, 0.2036, 0], ["Be", "4a", 0.1782, 0.4111, 0.4923], ["P", "4a", 0.1851, 0.584, 0.9909], ["O", "4a", 0.0087, 0.5986, 0.9873], ["O", "4a", 0.2435, 0.2403, 0.414], ["O", "4a", 0.2396, 0.4612, 0.7871], ["O", "4a", 0.2418, 0.5359, 0.2706]], "relaxed_in": "r²SCAN", "starting_structure": "a calculated one from the Materials Project"}, "values": {"electron_mass_mₑ": 0.53, "electron_masses_by_direction_mₑ": {"along b": 0.51, "along c": 0.52, "along a": 0.56}, "electron_density_of_states_mass_mₑ": 0.52, "effective_density_of_conduction_states_at_300_K_per_cm3": 9.5e+18, "conduction_bottom_at": "Γ", "distance_to_the_next_conduction_band_eV": 1.35, "hole_mass_mₑ": 4.0, "hole_masses_by_direction_mₑ": {"along a": 2.1, "along b": 4.2, "along c": 22}, "hole_density_of_states_mass_mₑ": 5.2, "effective_density_of_valence_states_at_300_K_per_cm3": 3e+20, "valence_top_at": "Γ", "distance_to_the_next_valence_band_eV": 0.0}, "ground_state": {"method": "r²SCAN", "program": "dft", "energy_above_hull_meV_per_atom": 0, "magnetic_order": "none"}, "run_times": {"this_property": ["r²SCAN single point with band energies, 5 runs (28 atoms, 24 k-points): from 8 s (bands at 39 k-points) to 45 s (bands at 320 k-points) on 16 vCPUs, summing to 2.2 min.", "BoltzTraP2, band interpolation and Boltzmann transport (28 atoms, 7 bands, 459 irreducible k-points): 4 s on 4 vCPUs (AMD EPYC).", "Together these used 36 vCPU-minutes."]}}